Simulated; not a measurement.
{"material": "amorphous SiO₂/largely crystalline HfO₂ with an oxide layer of 75% Lu and 25% Sr", "family": "dipole layers between amorphous silica and largely crystalline hafnia", "design": {"dopant": "Lu", "codopant": "Sr", "share": 25}, "added_cations_1e14_per_cm2": {"Lu": 5.44, "Sr": 1.81}, "method": "Learned potentials made this structure. NEP89 quenched the two films, and PET-MAD relaxed them, and then, with every mass set to 25 u, melted the middle of the stack at 5000 K, held it at 3200 K for 4.5 ps, cooled it to 1400 K in 9 ps and then to 100 K, and relaxed it. r²SCAN at 500 eV (PAW, Γ point, dipole correction) then relaxed it for up to 12 steps, towards 0.12 eV/Å. Atoms tagged 0 stayed where the potentials put them, and those tagged 2 moved as one body. The undoped stacks' and crystalline oxides' values were calculated beforehand in the DFT code, with the same PAW files. A threshold shift is the vacuum step of a blank, which is the same stack with a layer of HfO₂, less this stack's.", "check_against_measurements": "This method missed its check: for six elements, differences between mean shifts were 0.32 V off, where 0.25 was allowed and predicting no change gives 0.44. That supports a large change's direction, and not its size. The other quantities are unchecked. No measured shift was compared for Lu. Measured with Sr alone, in other stacks: the most negative of five caps of unknown dose (Kirsch et al., Applied Physics Letters, 2008), whose shifts were 0.25 to 0.6 V in size (Sivasubramani et al., VLSI Symposium 2007).", "limits": "There is no silicon channel, gate metal or fixed charge, and the layer was put at the interface by hand. The potentials have no explicit long-range electrostatics. PET-MAD's energies favour large dipoles more than r²SCAN's do, so it probably exaggerates differences between layers. The slab's free faces can set its gap. The melt's height is fixed by an assumed volume for each oxide, which the added thickness mostly repeats.", "note": "This is one small glass. Its step scatters from glass to glass by 0.6 to 1.2 V, depending on the layer, so only the mean of many is a prediction. A state's shares are as the DFT code divides it among the atoms, and another division would give other shares.", "zero_of_the_shifts": "The blank only adds HfO₂ to HfO₂, which should shift nothing, yet its vacuum step lies 0.26 ± 0.05 V from that of the stack with no layer, for an unknown cause. So the zero of these shifts is unsure by about that much, and those from the blank were mostly more negative than the measured ones.", "threshold_shift_of_all_cells_V": {"mean": -0.418, "standard_error": 0.079, "cells": 126, "mean_from_the_stack_with_no_layer": -0.154}, "r2SCAN": {"vacuum_step_hafnia_less_silica_eV": 0.112, "slab_gap_eV": 3.337, "highest_filled_state_shares": {"O": 0.91, "Si": 0.0, "Hf": 0.03, "Lu": 0.05, "Sr": 0.0}, "lowest_empty_state_shares": {"O": 0.59, "Si": 0.38, "Hf": 0.0, "Lu": 0.01, "Sr": 0.02}, "threshold_shift_V": -1.341, "largest_force_left_eV_per_angstrom": 0.437, "dopants": {"Lu": {"effective_coordination_number": 4.94, "oxygen_bond_angstrom": 2.189, "share_of_its_oxygens_on_Si": 0.4, "share_of_its_oxygens_on_Hf": 0.64}, "Sr": {"effective_coordination_number": 5.32, "oxygen_bond_angstrom": 2.561, "share_of_its_oxygens_on_Si": 0.64, "share_of_its_oxygens_on_Hf": 0.27}}, "Si_O_Si_bridges": 42, "oxygens_on_one_Si": 11, "O_O_bonds": 0}, "structure_from_the_learned_potentials": {"cell_angstrom": [10.5, 10.5, 29.0], "elements": "O Si O O Si Si O O O O O Si O Si O Si O O Si O O O O Si Si O Si O Si O Si O O O Si Si O O Si O O O Si O Si O Si Si Si O O O Si Si O O O Si O O O O O O O Si O O O O O O O O O Hf Hf O O O O O O O O Hf O O O O O O O Hf O O O O O O Hf Hf O O O O Hf O Hf Hf O O O Hf Hf O O O O Hf O O O Hf O Hf O O O Hf Hf Hf O Hf O Hf O Hf Hf Hf Hf O O Hf O O O Lu Lu O O O Lu O Lu O Lu O Lu Sr Sr O O", "tags": "1000001100100110001011011011110010101011100100010011000011100010000010102122111222221221122212122111122111111221111212211121222222222211112211111111111111111111111", "positions_angstrom": [[8.365, 9.343, 9.673], [5.124, 1.172, 6.266], [5.323, 3.706, 8.604], [8.865, 1.651, 5.969], [7.66, 2.62, 6.488], [10.136, 1.412, 6.939], [1.172, 4.66, 14.958], [3.462, 0.61, 10.364], [8.237, 4.099, 6.236], [4.528, 6.225, 8.61], [9.988, 1.492, 12.875], [8.641, 9.618, 8.096], [7.549, 8.554, 5.244], [3.074, 1.285, 11.777], [3.188, 5.341, 12.681], [0.167, 6.698, 8.63], [8.772, 8.165, 7.394], [3.753, 8.69, 9.071], [2.855, 9.955, 9.415], [9.89, 0.076, 7.818], [9.142, 3.684, 10.334], [2.631, 2.835, 11.79], [0.75, 8.021, 7.834], [10.196, 1.704, 14.474], [0.232, 0.565, 11.794], [2.434, 0.303, 8.13], [7.37, 8.552, 10.812], [8.101, 7.271, 11.59], [3.511, 4.225, 11.619], [3.309, 4.491, 10.024], [5.025, 7.752, 8.655], [9.002, 6.321, 5.426], [6.184, 1.854, 10.367], [10.246, 2.674, 7.968], [10.032, 4.676, 14.864], [6.013, 2.256, 8.801], [6.808, 2.275, 13.076], [3.163, 4.462, 7.207], [9.906, 2.602, 9.565], [10.193, 9.504, 11.786], [6.956, 9.551, 11.984], [3.552, 1.296, 5.886], [1.809, 5.321, 6.904], [1.778, 0.483, 12.321], [9.44, 5.14, 6.454], [1.423, 5.681, 8.458], [2.34, 0.419, 6.52], [0.712, 8.317, 11.087], [8.935, 7.883, 5.786], [7.305, 10.165, 7.372], [1.621, 9.285, 10.204], [5.514, 10.254, 18.086], [4.047, 4.688, 8.599], [1.264, 8.144, 6.285], [5.156, 1.198, 7.904], [0.493, 4.634, 6.184], [6.161, 7.933, 9.819], [5.724, 2.173, 11.906], [0.044, 1.337, 10.334], [9.471, 5.82, 7.932], [0.996, 1.225, 6.114], [10.416, 8.448, 5.381], [1.199, 1.762, 15.108], [2.024, 6.709, 6.038], [6.22, 2.295, 5.776], [6.49, 9.203, 6.323], [7.465, 2.416, 8.092], [5.609, 8.139, 7.179], [10.453, 7.23, 10.131], [2.268, 9.375, 5.998], [1.155, 7.536, 12.404], [5.518, 10.246, 5.589], [4.276, 5.054, 23.706], [8.272, 8.77, 19.6], [6.76, 10.302, 21.938], [8.235, 3.303, 23.325], [1.662, 6.794, 19.594], [6.519, 1.642, 16.229], [0.489, 7.643, 14.958], [1.51, 3.3, 21.939], [4.278, 8.552, 23.702], [6.757, 3.304, 21.942], [9.482, 3.311, 21.738], [4.278, 1.553, 23.703], [5.109, 3.723, 11.835], [5.645, 5.054, 22.232], [4.235, 10.305, 21.745], [8.16, 5.196, 19.874], [3.387, 4.944, 16.691], [1.51, 6.8, 21.941], [1.836, 1.548, 23.753], [9.53, 1.555, 23.691], [6.113, 1.637, 20.094], [0.397, 5.05, 22.224], [2.911, 2.444, 18.162], [7.09, 8.554, 23.754], [1.835, 5.047, 23.754], [0.581, 1.514, 20.125], [5.808, 8.441, 20.151], [2.821, 4.933, 19.666], [4.685, 1.513, 17.413], [0.4, 8.549, 22.222], [4.232, 6.805, 21.747], [3.264, 7.295, 18.514], [0.706, 8.556, 20.074], [0.515, 6.506, 17.997], [6.856, 3.508, 19.604], [6.49, 5.045, 14.806], [4.24, 8.55, 17.037], [0.4, 1.549, 22.221], [7.091, 1.552, 23.752], [5.743, 6.771, 17.925], [5.429, 3.467, 18.134], [10.101, 10.219, 19.32], [1.591, 3.203, 19.544], [1.836, 8.551, 23.753], [0.163, 0.987, 17.719], [6.759, 6.802, 21.943], [1.513, 10.3, 21.936], [9.879, 7.508, 16.585], [3.134, 7.828, 15.613], [5.709, 5.157, 20.069], [9.529, 5.055, 23.698], [9.563, 5.01, 18.404], [9.53, 8.551, 23.694], [8.236, 6.801, 23.326], [4.23, 3.308, 21.748], [9.483, 6.804, 21.737], [7.088, 5.052, 23.756], [2.981, 3.299, 23.332], [8.236, 10.301, 23.323], [5.647, 1.552, 22.231], [9.486, 10.303, 21.737], [2.982, 10.299, 23.329], [8.398, 7.933, 15.112], [7.184, 7.008, 19.577], [0.396, 4.963, 20.056], [4.335, 5.332, 18.434], [2.982, 6.799, 23.332], [5.648, 8.553, 22.231], [6.727, 10.19, 19.666], [8.333, 0.647, 18.845], [8.317, 6.728, 17.818], [2.236, 3.409, 16.353], [5.764, 8.485, 15.777], [9.523, 5.456, 13.54], [9.414, 0.502, 15.222], [5.83, 3.138, 14.862], [2.24, 6.576, 14.204], [3.958, 2.444, 15.71], [4.522, 1.232, 12.542], [9.431, 5.356, 16.193], [9.505, 7.598, 13.31], [10.427, 9.112, 17.531], [1.212, 10.39, 16.346], [9.456, 3.11, 14.901], [6.862, 6.693, 16.028], [0.682, 3.702, 17.796], [8.676, 1.645, 17.056], [6.937, 10.063, 14.323], [7.708, 4.866, 12.013], [3.272, 10.398, 16.92], [8.292, 3.405, 18.134]]}, "structure_after_r2SCAN": {"cell_angstrom": [10.5, 10.5, 29.0], "elements": "O Si O O Si Si O O O O O Si O Si O Si O O Si O O O O Si Si O Si O Si O Si O O O Si Si O O Si O O O Si O Si O Si Si Si O O O Si Si O O O Si O O O O O O O Si O O O O O O O O O Hf Hf O O O O O O O O Hf O O O O O O O Hf O O O O O O Hf Hf O O O O Hf O Hf Hf O O O Hf Hf O O O O Hf O O O Hf O Hf O O O Hf Hf Hf O Hf O Hf O Hf Hf Hf Hf O O Hf O O O Lu Lu O O O Lu O Lu O Lu O Lu Sr Sr O O", "tags": "1000001100100110001011011011110010101011100100010011000011100010000010102122111222221221122212122111122111111221111212211121222222222211112211111111111111111111111", "positions_angstrom": [[8.362, 9.378, 9.653], [5.124, 1.172, 6.266], [5.323, 3.706, 8.604], [8.865, 1.651, 5.969], [7.66, 2.62, 6.488], [10.136, 1.412, 6.939], [0.927, 4.65, 14.597], [3.467, 0.596, 10.365], [8.237, 4.099, 6.236], [4.528, 6.225, 8.61], [9.919, 1.563, 12.551], [8.641, 9.618, 8.096], [7.549, 8.554, 5.244], [3.027, 1.264, 11.77], [3.096, 5.322, 12.65], [0.167, 6.698, 8.63], [8.772, 8.165, 7.394], [3.753, 8.69, 9.071], [2.867, 9.958, 9.405], [9.89, 0.076, 7.818], [9.108, 3.631, 10.331], [2.544, 2.802, 11.742], [0.75, 8.021, 7.834], [10.031, 1.749, 14.152], [0.244, 0.537, 11.647], [2.434, 0.303, 8.13], [7.31, 8.622, 10.742], [7.972, 7.313, 11.453], [3.413, 4.202, 11.598], [3.265, 4.48, 9.993], [5.025, 7.752, 8.655], [9.002, 6.321, 5.426], [6.157, 1.848, 10.354], [10.246, 2.674, 7.968], [9.805, 4.721, 14.515], [6.013, 2.256, 8.801], [6.75, 2.302, 13.023], [3.163, 4.462, 7.207], [9.94, 2.604, 9.567], [10.182, 9.49, 11.683], [6.849, 9.675, 11.827], [3.552, 1.296, 5.886], [1.809, 5.321, 6.904], [1.751, 0.416, 12.295], [9.44, 5.14, 6.454], [1.423, 5.681, 8.458], [2.34, 0.419, 6.52], [0.753, 8.314, 11.044], [8.935, 7.883, 5.786], [7.305, 10.165, 7.372], [1.6, 9.3, 10.13], [5.418, 10.243, 17.498], [4.047, 4.688, 8.599], [1.264, 8.144, 6.285], [5.156, 1.198, 7.904], [0.493, 4.634, 6.184], [6.147, 7.969, 9.763], [5.66, 2.154, 11.883], [0.173, 1.306, 10.181], [9.471, 5.82, 7.932], [0.996, 1.225, 6.114], [10.416, 8.448, 5.381], [1.05, 1.81, 14.751], [2.024, 6.709, 6.038], [6.22, 2.295, 5.776], [6.49, 9.203, 6.323], [7.465, 2.416, 8.092], [5.609, 8.139, 7.179], [10.442, 7.228, 10.122], [2.268, 9.375, 5.998], [1.234, 7.563, 12.338], [5.518, 10.246, 5.589], [3.74, 5.197, 23.136], [7.892, 8.798, 19.067], [6.224, 10.446, 21.368], [7.699, 3.447, 22.755], [1.352, 6.95, 19.131], [6.361, 1.7, 15.981], [0.238, 7.433, 14.717], [0.974, 3.443, 21.369], [3.742, 8.695, 23.132], [6.221, 3.448, 21.372], [8.946, 3.455, 21.168], [3.742, 1.696, 23.132], [4.998, 3.68, 11.788], [5.109, 5.197, 21.662], [3.699, 10.448, 21.175], [7.743, 5.308, 19.366], [3.043, 5.206, 16.022], [0.974, 6.943, 21.371], [1.3, 1.691, 23.182], [8.994, 1.699, 23.121], [5.582, 1.778, 19.276], [-0.14, 5.194, 21.654], [2.78, 2.758, 17.826], [6.554, 8.698, 23.183], [1.299, 5.191, 23.184], [0.229, 1.705, 19.599], [5.398, 8.605, 19.592], [2.47, 5.149, 19.122], [4.532, 1.634, 17.173], [-0.136, 8.692, 21.652], [3.695, 6.949, 21.177], [2.949, 7.459, 18.028], [0.353, 8.693, 19.558], [0.2, 6.598, 17.576], [6.488, 3.692, 19.029], [6.442, 5.14, 14.278], [4.046, 8.761, 16.727], [-0.136, 1.693, 21.651], [6.554, 1.696, 23.182], [5.39, 6.941, 17.415], [5.277, 3.83, 17.375], [9.958, 10.425, 18.768], [1.315, 3.384, 19.099], [1.3, 8.695, 23.183], [0.046, 1.079, 17.208], [6.223, 6.946, 21.373], [0.976, 10.444, 21.366], [9.552, 7.632, 16.255], [2.592, 8.472, 15.388], [5.25, 5.267, 19.519], [8.992, 5.199, 23.128], [9.233, 5.1, 17.939], [8.994, 8.695, 23.123], [7.7, 6.945, 22.756], [3.694, 3.452, 21.177], [8.947, 6.948, 21.167], [6.552, 5.196, 23.186], [2.445, 3.442, 22.761], [7.7, 10.445, 22.753], [5.111, 1.696, 21.661], [8.95, 10.447, 21.167], [2.446, 10.443, 22.759], [8.14, 8.069, 14.733], [6.791, 7.125, 19.084], [0.027, 5.09, 19.566], [3.966, 5.513, 17.858], [2.446, 6.942, 22.761], [5.112, 8.697, 21.66], [6.498, 10.271, 19.159], [8.139, 0.716, 18.381], [7.964, 6.798, 17.345], [2.002, 3.437, 15.939], [5.33, 8.498, 15.242], [9.342, 5.463, 13.167], [9.195, 0.55, 14.819], [5.68, 3.291, 14.747], [2.146, 6.597, 14.242], [3.774, 2.538, 15.414], [4.465, 1.215, 12.544], [9.136, 5.407, 15.801], [9.387, 7.606, 13.06], [10.266, 9.228, 17.046], [1.226, 10.325, 15.884], [9.269, 3.139, 14.584], [6.556, 6.812, 15.523], [0.417, 3.795, 17.337], [8.521, 1.752, 16.615], [6.698, 10.22, 14.116], [7.427, 4.916, 11.889], [3.099, 10.664, 16.805], [8.041, 3.463, 17.721]]}, "run_times": ["melt and quench of 2 cells with the learned potential PET-MAD, 64 runs (163 atoms): 2,035 to 5,457 s each on 4 vCPUs (AMD EPYC, Intel Xeon).", "r²SCAN relaxation, 127 runs (163 atoms): 138 to 1,285 s each on 16 vCPUs (AMD EPYC, Intel Xeon).", "HSE06 single point, 4 runs (163 atoms): 678 to 1,212 s each on 16 vCPUs (Intel Xeon)."]}